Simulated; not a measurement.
{"formula": "CoPSe", "space_group": "Pbca", "property": "infrared spectrum", "method": {"name": "r²SCAN, from the harmonic vibrations at Γ and the Born charges", "program": "dft", "known_error": "In our tests of r²SCAN on 200 measured infrared and Raman lines of 41 crystals, half of the frequencies were within 1.6% and nine in ten within 7%, soft ones worst, but no intensity was compared with a measurement."}, "notes": ["By symmetry, the optical modes are 9Ag + 9B1g + 9B2g + 9B3g, seen in Raman spectra alone; 8B1u + 8B2u + 8B3u, seen in infrared spectra alone; and 9Au, seen in neither.", "Only a few kinds of bond are examined in naming a mode's motion, so it may also stretch others.", "The lines are at their harmonic, transverse frequencies. Stability away from Γ wasn't calculated. Intensities are areas, averaged over directions and for a mole of the formula as it's written. A relative one has the largest as 100, and is null where symmetry forbids the line. Brackets give the direction of the field that is absorbed. Only the main shares of the kinetic energy are given."], "caution": "Some of these results are doubtful; see the notes after them.", "values": {"infrared_active_lines": 24, "strongest_line_cm-1": 386, "its_intensity_km_per_mol": 409, "total_intensity_km_per_mol": 1343, "highest_polar_longitudinal_frequency_cm-1": 461, "lines": [{"frequency_cm-1": 98, "symmetry": "Ag", "relative_intensity": null, "raman_active": true, "kinetic_energy": "Se 65%, Co 25%"}, {"frequency_cm-1": 105, "symmetry": "B1u (∥ c)", "relative_intensity": 0, "raman_active": false, "kinetic_energy": "Se 41%, Co 36%, P 24%"}, {"frequency_cm-1": 111, "symmetry": "B1g", "relative_intensity": null, "raman_active": true, "kinetic_energy": "Se 66%, Co 25%"}, {"frequency_cm-1": 115, "symmetry": "Au", "relative_intensity": null, "raman_active": false, "kinetic_energy": "Co 38%, Se 36%, P 26%"}, {"frequency_cm-1": 145, "symmetry": "B2g", "relative_intensity": null, "raman_active": true, "kinetic_energy": "Se 77%"}, {"frequency_cm-1": 148, "symmetry": "B3g", "relative_intensity": null, "raman_active": true, "kinetic_energy": "Se 65%, Co 22%"}, {"frequency_cm-1": 162, "symmetry": "Ag", "relative_intensity": null, "raman_active": true, "kinetic_energy": "Se 68%, Co 22%"}, {"frequency_cm-1": 167, "symmetry": "B2u (∥ b)", "relative_intensity": 1, "raman_active": false, "kinetic_energy": "Se 52%, Co 34%"}, {"frequency_cm-1": 168, "symmetry": "B3u (∥ a)", "relative_intensity": 0, "raman_active": false, "kinetic_energy": "Se 74%, Co 19%"}, {"frequency_cm-1": 175, "symmetry": "B3g", "relative_intensity": null, "raman_active": true, "kinetic_energy": "Se 82%, Co 15%"}, {"frequency_cm-1": 176, "symmetry": "B2g", "relative_intensity": null, "raman_active": true, "kinetic_energy": "Se 60%, Co 29%"}, {"frequency_cm-1": 182, "symmetry": "Au", "relative_intensity": null, "raman_active": false, "kinetic_energy": "Se 76%, Co 17%"}, {"frequency_cm-1": 182, "symmetry": "B1g", "relative_intensity": null, "raman_active": true, "kinetic_energy": "Se 95%"}, {"frequency_cm-1": 189, "symmetry": "B2u (∥ b)", "relative_intensity": 0, "raman_active": false, "kinetic_energy": "Se 81%, Co 17%"}, {"frequency_cm-1": 189, "symmetry": "Au", "relative_intensity": null, "raman_active": false, "kinetic_energy": "Se 83%"}, {"frequency_cm-1": 198, "symmetry": "Ag", "relative_intensity": null, "raman_active": true, "kinetic_energy": "Se 94%"}, {"frequency_cm-1": 201, "symmetry": "B2g", "relative_intensity": null, "raman_active": true, "kinetic_energy": "Se 87%"}, {"frequency_cm-1": 212, "symmetry": "B2u (∥ b)", "relative_intensity": 0, "raman_active": false, "kinetic_energy": "Se 51%, Co 33%, P 16%"}, {"frequency_cm-1": 212, "symmetry": "B1g", "relative_intensity": null, "raman_active": true, "kinetic_energy": "Se 58%, Co 26%, P 16%"}, {"frequency_cm-1": 213, "symmetry": "B3g", "relative_intensity": null, "raman_active": true, "kinetic_energy": "Se 73%, Co 16%"}, {"frequency_cm-1": 216, "symmetry": "B3u (∥ a)", "relative_intensity": 4, "raman_active": false, "kinetic_energy": "Se 72%, P 17%"}, {"frequency_cm-1": 224, "symmetry": "B1u (∥ c)", "relative_intensity": 0, "raman_active": false, "kinetic_energy": "Se 60%, Co 28%"}, {"frequency_cm-1": 228, "symmetry": "Au", "relative_intensity": null, "raman_active": false, "kinetic_energy": "Co 64%, P 19%, Se 17%"}, {"frequency_cm-1": 232, "symmetry": "B1u (∥ c)", "relative_intensity": 0, "raman_active": false, "kinetic_energy": "Se 94%"}, {"frequency_cm-1": 237, "symmetry": "B3u (∥ a)", "relative_intensity": 0, "raman_active": false, "kinetic_energy": "Co 74%"}, {"frequency_cm-1": 238, "symmetry": "B3g", "relative_intensity": null, "raman_active": true, "kinetic_energy": "Co 56%, Se 27%, P 16%"}, {"frequency_cm-1": 242, "symmetry": "B1g", "relative_intensity": null, "raman_active": true, "kinetic_energy": "Co 59%, Se 33%"}, {"frequency_cm-1": 242, "symmetry": "B2g", "relative_intensity": null, "raman_active": true, "kinetic_energy": "Co 65%, P 19%, Se 17%"}, {"frequency_cm-1": 250, "symmetry": "B2u (∥ b)", "relative_intensity": 2, "raman_active": false, "kinetic_energy": "Se 46%, Co 37%, P 17%"}, {"frequency_cm-1": 258, "symmetry": "B3g", "relative_intensity": null, "raman_active": true, "kinetic_energy": "Co 55%, Se 26%, P 19%"}, {"frequency_cm-1": 259, "symmetry": "Au", "relative_intensity": null, "raman_active": false, "kinetic_energy": "Se 48%, Co 40%"}, {"frequency_cm-1": 259, "symmetry": "B3u (∥ a)", "relative_intensity": 0, "raman_active": false, "kinetic_energy": "Se 52%, Co 32%, P 17%"}, {"frequency_cm-1": 260, "symmetry": "B1u (∥ c)", "relative_intensity": 7, "raman_active": false, "kinetic_energy": "Co 51%, Se 39%"}, {"frequency_cm-1": 262, "symmetry": "Ag", "relative_intensity": null, "raman_active": true, "kinetic_energy": "Co 61%, Se 29%"}, {"frequency_cm-1": 271, "symmetry": "B3u (∥ a)", "relative_intensity": 5, "raman_active": false, "kinetic_energy": "Co 69%, Se 28%"}, {"frequency_cm-1": 272, "symmetry": "Ag", "relative_intensity": null, "raman_active": true, "kinetic_energy": "Co 52%, Se 31%, P 16%"}, {"frequency_cm-1": 278, "symmetry": "Au", "relative_intensity": null, "raman_active": false, "kinetic_energy": "Co 75%, Se 25%"}, {"frequency_cm-1": 279, "symmetry": "Ag", "relative_intensity": null, "raman_active": true, "kinetic_energy": "Co 85%"}, {"frequency_cm-1": 279, "symmetry": "B2g", "relative_intensity": null, "raman_active": true, "kinetic_energy": "Co 77%, Se 21%"}, {"frequency_cm-1": 282, "symmetry": "B1g", "relative_intensity": null, "raman_active": true, "kinetic_energy": "Co 93%"}, {"frequency_cm-1": 287, "symmetry": "B1u (∥ c)", "relative_intensity": 0, "raman_active": false, "kinetic_energy": "Co 85%"}, {"frequency_cm-1": 289, "symmetry": "B2g", "relative_intensity": null, "raman_active": true, "kinetic_energy": "Co 72%, Se 22%"}, {"frequency_cm-1": 293, "symmetry": "B2u (∥ b)", "relative_intensity": 0, "raman_active": false, "kinetic_energy": "Co 79%, Se 16%"}, {"frequency_cm-1": 293, "symmetry": "B1g", "relative_intensity": null, "raman_active": true, "kinetic_energy": "Co 61%, Se 29%"}, {"frequency_cm-1": 297, "symmetry": "B3g", "relative_intensity": null, "raman_active": true, "kinetic_energy": "Co 78%"}, {"frequency_cm-1": 341, "symmetry": "Ag", "relative_intensity": null, "raman_active": true, "kinetic_energy": "P 82%", "motion": "stretches P–Se"}, {"frequency_cm-1": 352, "symmetry": "B3g", "relative_intensity": null, "raman_active": true, "kinetic_energy": "P 76%", "motion": "stretches P–Se"}, {"frequency_cm-1": 360, "symmetry": "B1g", "relative_intensity": null, "raman_active": true, "kinetic_energy": "P 84%", "motion": "stretches Co–P"}, {"frequency_cm-1": 362, "symmetry": "B2g", "relative_intensity": null, "raman_active": true, "kinetic_energy": "P 85%", "motion": "stretches Co–P"}, {"frequency_cm-1": 365, "symmetry": "Ag", "relative_intensity": null, "raman_active": true, "kinetic_energy": "P 78%, Co 20%", "motion": "stretches Co–P"}, {"frequency_cm-1": 366, "symmetry": "B1u (∥ c)", "relative_intensity": 0, "raman_active": false, "kinetic_energy": "P 87%", "motion": "stretches Co–P"}, {"frequency_cm-1": 366, "symmetry": "B3g", "relative_intensity": null, "raman_active": true, "kinetic_energy": "P 76%, Co 23%", "motion": "stretches Co–P"}, {"frequency_cm-1": 367, "symmetry": "Au", "relative_intensity": null, "raman_active": false, "kinetic_energy": "P 81%", "motion": "stretches P–Se and Co–P"}, {"frequency_cm-1": 367, "symmetry": "B3u (∥ a)", "relative_intensity": 16, "raman_active": false, "kinetic_energy": "P 80%", "motion": "stretches P–Se"}, {"frequency_cm-1": 373, "symmetry": "B2u (∥ b)", "relative_intensity": 23, "raman_active": false, "kinetic_energy": "P 80%, Co 18%", "motion": "stretches Co–P"}, {"frequency_cm-1": 376, "symmetry": "B3g", "relative_intensity": null, "raman_active": true, "kinetic_energy": "P 76%, Co 20%", "motion": "stretches Co–P"}, {"frequency_cm-1": 377, "symmetry": "Ag", "relative_intensity": null, "raman_active": true, "kinetic_energy": "P 77%, Co 22%", "motion": "stretches Co–P"}, {"frequency_cm-1": 382, "symmetry": "B2u (∥ b)", "relative_intensity": 68, "raman_active": false, "kinetic_energy": "P 75%, Co 20%", "motion": "stretches P–Se"}, {"frequency_cm-1": 383, "symmetry": "B1g", "relative_intensity": null, "raman_active": true, "kinetic_energy": "P 82%", "motion": "stretches P–Se"}, {"frequency_cm-1": 386, "symmetry": "Au", "relative_intensity": null, "raman_active": false, "kinetic_energy": "P 80%, Co 19%", "motion": "stretches Co–P"}, {"frequency_cm-1": 386, "symmetry": "B3u (∥ a)", "relative_intensity": 100, "raman_active": false, "kinetic_energy": "P 65%, Co 35%", "motion": "stretches Co–P"}, {"frequency_cm-1": 388, "symmetry": "B1u (∥ c)", "relative_intensity": 12, "raman_active": false, "kinetic_energy": "P 73%, Co 21%", "motion": "stretches P–Se"}, {"frequency_cm-1": 390, "symmetry": "B2g", "relative_intensity": null, "raman_active": true, "kinetic_energy": "P 81%", "motion": "stretches P–Se"}, {"frequency_cm-1": 398, "symmetry": "Au", "relative_intensity": null, "raman_active": false, "kinetic_energy": "P 71%, Co 28%", "motion": "stretches Co–P"}, {"frequency_cm-1": 408, "symmetry": "B1g", "relative_intensity": null, "raman_active": true, "kinetic_energy": "P 84%", "motion": "stretches Co–P"}, {"frequency_cm-1": 409, "symmetry": "B3u (∥ a)", "relative_intensity": 2, "raman_active": false, "kinetic_energy": "P 80%, Co 19%", "motion": "stretches Co–P"}, {"frequency_cm-1": 410, "symmetry": "B2g", "relative_intensity": null, "raman_active": true, "kinetic_energy": "P 83%, Co 16%", "motion": "stretches Co–P"}, {"frequency_cm-1": 435, "symmetry": "B1u (∥ c)", "relative_intensity": 85, "raman_active": false, "kinetic_energy": "P 70%, Co 29%", "motion": "stretches Co–P"}, {"frequency_cm-1": 453, "symmetry": "B2u (∥ b)", "relative_intensity": 2, "raman_active": false, "kinetic_energy": "P 73%, Co 27%", "motion": "stretches Co–P"}]}, "structure": {"cell": {"a": 5.577, "b": 5.659, "c": 11.191}, "sites": [["Co", "8c", 0.0135, 0.1787, 0.1198], ["P", "8c", 0.1264, 0.6807, 0.5648], ["Se", "8c", 0.1184, 0.0703, 0.3237]], "relaxed_in": "r²SCAN", "starting_structure": "a calculated one from the Materials Project"}, "ground_state": {"method": "r²SCAN", "program": "dft", "energy_above_hull_meV_per_atom": 0, "magnetic_order": "none"}, "notes_on_the_results": {"notes": ["The second strongest line, at 435 cm⁻¹, is 85% as strong as the strongest, so a small error could make them change places.", "The Born charges, as means over directions and each element's atoms, are −3.29 for Co, 2.83 for P and 0.47 for Se. A line's dipole needn't follow from the mean Born charges, since their principal values run from 2.33 to 3.53 for P.", "The remaining notes are on the crystal's structure and ground state.", "At its size, the gap in r²SCAN is typically 20 to 40% too narrow, by our tests, and can be under half the real one."]}, "run_times": {"this_property": ["r²SCAN DFPT Γ-point phonons, permittivity and Born charges with their ground state (24 atoms, 64 k-points, further k-points of its own for the field's response): 4.0 min on 16 vCPUs (Intel Xeon)."]}}